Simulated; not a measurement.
{"formula": "PrPdSb", "space_group": "P6_3/mmc", "property": "Mössbauer parameters", "of": {"nucleus": "121Sb"}, "method": {"name": "r²SCAN", "program": "our DFT code", "known_error": "In our tests its isomer shifts missed 16 measured ones by 0.5 mm/s on average, and its quadrupole couplings missed 83 measured ones of various elements, three of them Sb's, by 10% in the median."}, "notes": ["The parameters are for atoms at rest. Velocities are for the γ ray of 37.13 keV. The coupling is eQVzz, for the ground level's tabulated quadrupole moment Q of −543 mb (Stone, IAEA, INDC(NDS)-0833, 2021).", "The isomer shift is against InSb, from the density at the nucleus by a straight line that is fitted to the measured shifts of 16 sites. In our tests that line put InSb itself at +0.47 mm/s, and not at zero. How well it ranks similar crystals hasn't been tested. Any hyperfine field from the 4f moments of Pr is left out.", "Spin–orbit coupling is left out, which can move the gradients at and beside Sb. In our tests it moved some heavy elements' by next to nothing, and Bi's in Bi₂Se₃ by over half.", "The remaining notes are on the crystal's structure and ground state.", "A real form can lie above another if it is made at high pressure or temperature. DFT can also misrank two forms, as r²SCAN puts rutile above anatase, and hcp Co above bcc.", "Pr is calculated as trivalent, with its 4f electrons held in the core, so their moment and levels are left out. Its PAW file is pslibrary's, regenerated with an added f projector that was set by agreement with VASP.", "The ground state's values with spin–orbit coupling are our DFT code's without it, plus the changes that VASP finds in r²SCAN, since our DFT code can't add it with our PAW files that hold 4f electrons in the core."], "values": {"sites": {"Sb": {"isomer_shift_mm_per_s": 2.12, "quadrupole_coupling_mm_per_s": 3.46, "Vzz_1e21_V_per_m2": -7.88, "asymmetry": 0, "Vzz_axis": "along c"}}}, "structure": {"cell": {"a": 4.597, "c": 8.149}, "sites": [["Pr", "2a", 0, 0, 0], ["Pd", "2c", "1/3", "2/3", 0.25], ["Sb", "2d", "1/3", "2/3", 0.75]], "relaxed_in": "r²SCAN", "starting_structure": "a calculated one from the Materials Project"}, "ground_state": {"method": "r²SCAN", "program": "our DFT code", "energy_above_hull_meV_per_atom": 16, "magnetic_order_without_4f_moments": "none"}, "notes_on_the_results": {"notes": ["By Löwdin's projections, Sb's valence shell holds 1.50 s and 3.87 p electrons, of which the p orbital along the axis of Vzz holds 1.37 electrons, and the two across it 1.25 each on average. These counts move charge from anions to cations, so they compare only between sites with like neighbours, and to about 0.03 electron. In our tests an imbalance of under 0.2 electron followed the gradient poorly. In a few test crystals an s electron was worth about −19 mm/s of shift, and a p electron +1.", "The remaining notes are on the crystal's structure and ground state.", "The crystal lies 16 meV per atom above another structure of this formula, one built by analogy with a form of PrPdBi, in space group F-43m."]}, "run_times": {"this_property": ["Our DFT code, r²SCAN single point with electric field gradients (6 atoms, 3,240 k-points): 13 s on 16 vCPUs (AMD EPYC).", "Our DFT code, r²SCAN single point with electric field gradients (6 atoms, 1,568 k-points): 19 s on 4 vCPUs (AMD EPYC).", "Our DFT code, r²SCAN single point (6 atoms, 726 k-points): 20 s on 4 vCPUs (AMD EPYC).", "Together these used 6.1 vCPU-minutes."]}}